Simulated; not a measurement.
{"material": "W(110) on ZnF₂(110) (rutile structure)", "family": "metal films on oxides and halides", "design": {"metal": "W(110)", "substrate": "ZnF2(110)"}, "interface": "W(110) on ZnF₂(110) (rutile structure)", "metal_structure": "bcc", "model": "A clean film on a clean face, at 0 K. It is strained to a common cell with at least six of its atoms to a layer, and never to a smaller one or a multiple of that, even where the two lattices match, so it usually meets the face at many different sites. The work of adhesion is the work to part them, or twice the metal's surface energy if that is less. The contact angle follows from it by the Young–Dupré equation.", "method": "r²SCAN+rVV10 with PAW at 450 eV, in the DFT code. The learned potential PET-MAD searched for the face's reconstruction and the film's placing, and DFT relaxed the lowest that it found, with the ceramic's lower half held and the film's outer layers rigid. There is no dipole correction. Each material's crystal and surface energy, and an insulator's band edges, were calculated once beforehand, and aren't among this design's timed runs.", "check_against_measurements": {"summary": "The work of adhesion was compared with published wetting, mostly read at second hand (Harding 1970, Ogino 1973, Li 1992, Gladkikh 2015, and others). Nearly all is of liquid drops, whose works were divided by 0.78, the median ratio of the liquids' measured tensions to the calculated surface energies. On 46 pairs, changes were 0.73 J/m² off, against 0.84 for predicting none, but changes of substrate alone were no better than predicting none, and Fe, Co and Ni on silica came out about 1 J/m² too low. So the least change is supported only for a change of metal. A single contact angle, fitted to all pairs, does better, at 0.60. Pairs that reacted in the laboratory were left out, though some are allowed here, such as Ti on MgO. The angle was not scored, and the height and the barrier are unchecked. Three pairs that were found later, on Y₂O₃ and BaTiO₃, were missed by 0.4 to 0.6 J/m², and leave those figures nearly as they are. Only 16 of the listed crystals were compared, so the rest are unchecked, as are films of Sb, Bi and compounds.", "properties": {"work of adhesion": {"bar": "missed, with an error in a change of 0.73 J/m² where at most 0.45 was allowed, and 73% of signs right where 80% were needed", "least_change_taken_as_resolved": "0.8 J/m²"}}, "failed": {"a work of adhesion's change between two substrates": "an error in a change of 0.68 J/m², against a bar of 0.45 and 0.60 for predicting no change"}}, "work_of_adhesion_J_per_m2": 1.0, "work_to_part_J_per_m2": 1.0, "work_to_part_before_sides_relax_J_per_m2": 2.09, "work_to_part_by_PET_MAD_J_per_m2": 0.44, "given_back_as_sides_relax_J_per_m2": {"film": 0.05, "ceramic": 1.04}, "contact_angle_degrees": 138, "metal_surface_energy_J_per_m2": 3.91, "ceramic_surface_energy_mean_of_both_faces_J_per_m2": 0.74, "first_layer_above_highest_ceramic_atom_angstrom": 2.07, "first_layer_to_nearest_ceramic_atom": {"W–F": {"least_angstrom": 2.11, "mean_angstrom": 2.94, "film_atoms": 12, "film_atoms_near_the_least": 4, "near_means_within_angstrom": 0.35}, "W–Zn": {"least_angstrom": 2.73, "mean_angstrom": 3.39, "film_atoms": 12, "film_atoms_near_the_least": 3, "near_means_within_angstrom": 0.35}}, "in_the_top_angstrom_of_a_cell_of_the_bare_face": "1 F", "area_angstrom2": 82.6, "film_principal_strains": [0.0294, -0.0536], "angle_as_laid_between_film_shortest_in_plane_bond_and_face_shortest_repeat_degrees": 12.0, "k_mesh": [3, 3, 1], "electron_barrier_with_HSE06_edges_eV": 1.7, "ceramic_HSE06_gap_on_its_mesh_eV": 6.19, "barrier_range_over_the_middle_atoms_eV": 2.32, "barrier_definition": "The bulk's HSE06 conduction edge, lined up on the electrostatic potential at the slab's middle atoms, less the slab's r²SCAN+rVV10 Fermi level. The range is the span of those atoms' line-ups. That span is between single sites of a thin, relaxed slab, and isn't the mean's error. In 173 test designs the innermost atoms alone moved the mean by at most about 0.25 eV.", "bulk_HSE06_and_r2SCAN_edges_seconds_on_16_CPUs": 20, "crystals": ["ZnF₂ is indexed in P42/mnm, with a = 4.683 Å, c = 3.118 Å, as DFT relaxed it. It started from the Crystallography Open Database's entry 2103615, which PET-MAD relaxed first."], "structure_relaxed_by_PET_MAD": {"cell_angstrom": [[-6.623, 6.237, 0.0], [-6.623, -6.237, 0.0], [0.0, 0.0, 29.046]], "elements": ["F", "F", "F", "F", "F", "F", "F", "F", "F", "F", "F", "F", "Zn", "Zn", "Zn", "Zn", "Zn", "Zn", "Zn", "Zn", "F", "F", "F", "F", "F", "F", "F", "F", "F", "F", "F", "F", "F", "F", "F", "F", "Zn", "Zn", "Zn", "Zn", "Zn", "Zn", "Zn", "Zn", "F", "F", "F", "F", "F", "F", "F", "F", "F", "F", "F", "F", "F", "F", "F", "F", "Zn", "Zn", "Zn", "Zn", "Zn", "Zn", "Zn", "Zn", "F", "F", "F", "F", "W", "W", "W", "W", "W", "W", "W", "W", "W", "W", "W", "W", "W", "W", "W", "W", "W", "W", "W", "W", "W", "W", "W", "W", "W", "W", "W", "W", "W", "W", "W", "W", "W", "W", "W", "W", "W", "W", "W", "W", "W", "W", "W", "W", "W", "W", "W", "W"], "positions_angstrom": [[-3.312, 3.115, 5.5], [-3.312, -0.003, 5.5], [-9.934, -0.003, 5.5], [-9.934, 3.115, 5.5], [-5.395, 4.676, 6.632], [-5.395, 1.558, 6.632], [-5.395, -4.679, 6.632], [-5.395, -1.56, 6.632], [-7.851, -1.56, 6.632], [-7.851, -4.679, 6.632], [-7.851, 1.558, 6.632], [-7.851, 4.676, 6.632], [-6.623, -3.12, 6.827], [-6.623, 6.236, 6.827], [-6.623, -0.001, 6.827], [-6.623, 3.117, 6.827], [-9.934, -1.562, 6.641], [-3.312, 1.556, 6.641], [-9.934, 1.556, 6.641], [-3.312, -1.562, 6.641], [-3.311, 3.117, 8.071], [-3.311, -0.001, 8.071], [-9.934, -0.001, 8.071], [-9.934, 3.117, 8.071], [-6.623, -3.119, 8.789], [-0.0, -0.0, 8.789], [-6.623, -0.0, 8.789], [-6.623, 3.118, 8.789], [-8.628, -1.559, 10.085], [-2.005, 1.559, 10.085], [-8.628, 1.559, 10.085], [-2.005, -1.559, 10.085], [-11.24, -1.559, 10.085], [-4.617, 1.559, 10.085], [-11.24, 1.559, 10.085], [-4.617, -1.559, 10.085], [-3.311, 3.118, 10.085], [-3.311, 0.0, 10.085], [-9.934, 0.0, 10.085], [-3.311, -3.118, 10.085], [-6.623, -1.559, 10.085], [-6.623, -4.678, 10.085], [-6.623, 1.559, 10.085], [-6.623, 4.678, 10.085], [-6.652, -3.148, 11.457], [-6.635, 6.222, 11.499], [-6.585, 0.022, 11.45], [-6.608, 3.14, 11.511], [-3.319, 3.074, 12.138], [-3.279, 0.036, 12.131], [-9.974, 0.019, 12.08], [-3.263, -3.137, 12.082], [-5.267, 4.671, 13.576], [-5.258, 1.584, 13.561], [-5.339, -4.7, 13.475], [-5.34, -1.616, 13.356], [-7.875, -1.505, 13.347], [-7.96, -4.709, 13.587], [-7.876, 1.579, 13.468], [-7.949, 4.691, 13.584], [-6.649, -3.128, 13.482], [0.015, -0.022, 13.529], [-6.567, 0.01, 13.471], [-6.608, 3.138, 13.567], [-9.884, -1.529, 13.262], [-3.297, 1.553, 13.44], [-9.918, 1.559, 13.306], [-3.329, -1.59, 13.269], [-2.971, 3.397, 14.724], [-3.62, -0.246, 14.71], [-9.775, 0.079, 14.652], [-3.41, -3.191, 14.651], [-7.384, 2.317, 16.855], [-10.684, 5.522, 16.771], [-10.138, 2.895, 16.748], [-9.588, 0.232, 16.744], [-13.466, 5.962, 16.859], [-12.905, 3.402, 16.856], [-12.349, 0.807, 16.864], [-11.846, -1.802, 16.863], [-15.663, 3.836, 16.758], [-15.052, 1.276, 16.916], [-7.883, 4.921, 16.858], [-11.297, 8.078, 16.92], [-6.282, 3.385, 19.051], [-9.59, 6.493, 19.057], [-9.051, 3.91, 19.037], [-8.496, 1.315, 19.041], [-12.34, 7.008, 19.049], [-11.788, 4.402, 19.045], [-11.229, 1.809, 19.04], [-10.671, -0.786, 19.035], [-14.56, 4.957, 19.046], [-14.011, 2.352, 19.048], [-13.444, -0.26, 19.051], [-16.757, 2.867, 19.055], [-7.382, 2.34, 21.311], [-10.693, 5.458, 21.311], [-10.141, 2.86, 21.311], [-9.589, 0.261, 21.311], [-13.452, 5.978, 21.311], [-12.9, 3.379, 21.311], [-12.348, 0.78, 21.311], [-11.797, -1.818, 21.311], [-15.66, 3.899, 21.311], [-15.108, 1.3, 21.311], [-7.933, 4.938, 21.311], [-11.245, 8.057, 21.311], [-6.278, 3.379, 23.546], [-9.589, 6.498, 23.546], [-9.037, 3.899, 23.546], [-8.485, 1.3, 23.546], [-12.348, 7.017, 23.546], [-11.797, 4.419, 23.546], [-11.245, 1.82, 23.546], [-10.693, -0.779, 23.546], [-14.556, 4.938, 23.546], [-14.004, 2.34, 23.546], [-13.452, -0.259, 23.546], [-16.764, 2.86, 23.546]]}, "structure_relaxed_by_DFT": {"cell_angstrom": [[-6.623, 6.237, 0.0], [-6.623, -6.237, 0.0], [0.0, 0.0, 29.046]], "elements": ["F", "F", "F", "F", "F", "F", "F", "F", "F", "F", "F", "F", "Zn", "Zn", "Zn", "Zn", "Zn", "Zn", "Zn", "Zn", "F", "F", "F", "F", "F", "F", "F", "F", "F", "F", "F", "F", "F", "F", "F", "F", "Zn", "Zn", "Zn", "Zn", "Zn", "Zn", "Zn", "Zn", "F", "F", "F", "F", "F", "F", "F", "F", "F", "F", "F", "F", "F", "F", "F", "F", "Zn", "Zn", "Zn", "Zn", "Zn", "Zn", "Zn", "Zn", "F", "F", "F", "F", "W", "W", "W", "W", "W", "W", "W", "W", "W", "W", "W", "W", "W", "W", "W", "W", "W", "W", "W", "W", "W", "W", "W", "W", "W", "W", "W", "W", "W", "W", "W", "W", "W", "W", "W", "W", "W", "W", "W", "W", "W", "W", "W", "W", "W", "W", "W", "W"], "positions_angstrom": [[-3.312, 3.115, 5.5], [-3.312, -0.003, 5.5], [-9.934, -0.003, 5.5], [-9.934, 3.115, 5.5], [-5.395, 4.676, 6.632], [-5.395, 1.558, 6.632], [-5.395, -4.679, 6.632], [-5.395, -1.56, 6.632], [-7.851, -1.56, 6.632], [-7.851, -4.679, 6.632], [-7.851, 1.558, 6.632], [-7.851, 4.676, 6.632], [-6.623, -3.12, 6.827], [-6.623, 6.236, 6.827], [-6.623, -0.001, 6.827], [-6.623, 3.117, 6.827], [-9.934, -1.562, 6.641], [-3.312, 1.556, 6.641], [-9.934, 1.556, 6.641], [-3.312, -1.562, 6.641], [-3.311, 3.117, 8.071], [-3.311, -0.001, 8.071], [-9.934, -0.001, 8.071], [-9.934, 3.117, 8.071], [-6.623, -3.119, 8.789], [-0.0, -0.0, 8.789], [-6.623, -0.0, 8.789], [-6.623, 3.118, 8.789], [-8.628, -1.559, 10.085], [-2.005, 1.559, 10.085], [-8.628, 1.559, 10.085], [-2.005, -1.559, 10.085], [-11.24, -1.559, 10.085], [-4.617, 1.559, 10.085], [-11.24, 1.559, 10.085], [-4.617, -1.559, 10.085], [-3.311, 3.118, 10.085], [-3.311, 0.0, 10.085], [-9.934, 0.0, 10.085], [-3.311, -3.118, 10.085], [-6.623, -1.559, 10.085], [-6.623, -4.678, 10.085], [-6.623, 1.559, 10.085], [-6.623, 4.678, 10.085], [-6.654, -3.142, 11.382], [-6.651, 6.222, 11.428], [-6.593, 0.029, 11.383], [-6.61, 3.124, 11.325], [-3.299, 3.081, 12.118], [-3.257, 0.027, 12.129], [-9.949, 0.008, 12.08], [-3.236, -3.151, 12.082], [-5.283, 4.637, 13.628], [-5.213, 1.588, 13.686], [-5.319, -4.781, 13.501], [-5.334, -1.576, 13.266], [-7.859, -1.435, 13.4], [-7.981, -4.841, 13.744], [-7.813, 1.646, 13.553], [-7.946, 4.708, 13.726], [-6.56, -3.04, 14.11], [0.021, -0.057, 13.393], [-6.545, 0.07, 13.331], [-6.559, 3.152, 14.466], [-9.874, -1.543, 13.281], [-3.272, 1.562, 13.418], [-9.867, 1.546, 13.318], [-3.314, -1.61, 13.278], [-2.942, 3.334, 14.695], [-3.686, -0.338, 14.755], [-9.781, 0.044, 14.668], [-3.457, -3.226, 14.666], [-7.449, 2.196, 16.861], [-10.732, 5.403, 16.79], [-10.198, 2.793, 16.758], [-9.678, 0.141, 16.772], [-13.528, 5.846, 16.847], [-12.978, 3.283, 16.834], [-12.417, 0.712, 16.831], [-11.916, -1.902, 16.849], [-15.763, 3.751, 16.765], [-15.13, 1.192, 16.894], [-7.954, 4.816, 16.823], [-11.362, 7.97, 16.874], [-6.356, 3.275, 19.03], [-9.659, 6.39, 19.029], [-9.115, 3.8, 19.016], [-8.577, 1.195, 19.041], [-12.412, 6.903, 19.028], [-11.854, 4.308, 19.044], [-11.31, 1.712, 19.018], [-10.756, -0.884, 19.024], [-14.631, 4.84, 19.022], [-14.085, 2.24, 19.036], [-13.521, -0.363, 19.028], [-16.834, 2.76, 19.029], [-7.453, 2.235, 21.285], [-10.764, 5.354, 21.285], [-10.212, 2.755, 21.285], [-9.66, 0.156, 21.285], [-13.523, 5.873, 21.285], [-12.972, 3.275, 21.285], [-12.42, 0.676, 21.285], [-11.868, -1.923, 21.285], [-15.731, 3.794, 21.285], [-15.179, 1.196, 21.285], [-8.004, 4.834, 21.285], [-11.316, 7.952, 21.285], [-6.349, 3.275, 23.52], [-9.66, 6.393, 23.52], [-9.108, 3.794, 23.52], [-8.556, 1.196, 23.52], [-12.42, 6.913, 23.52], [-11.868, 4.314, 23.52], [-11.316, 1.716, 23.52], [-10.764, -0.883, 23.52], [-14.627, 4.834, 23.52], [-14.075, 2.235, 23.52], [-13.523, -0.363, 23.52], [-16.835, 2.755, 23.52]]}, "run_times": ["search of a film's placings with PET-MAD (120 atoms): 109 s on 16 vCPUs (AMD EPYC).", "r²SCAN+rVV10 relaxation of a slab, 5 runs (48 to 120 atoms): 20 to 994 s each on 16 vCPUs (AMD EPYC).", "r²SCAN+rVV10 levels of a slab (120 atoms): 91 s on 16 vCPUs (AMD EPYC)."]}